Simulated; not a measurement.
{"formula": "Pd2NiGa", "space_group": "Fmmm", "property": "orbital make-up of the electronic states", "method": {"name": "r²SCAN, with Löwdin's projections of the states", "program": "our DFT code", "known_error": "In our tests on 61 crystals, our DFT code and VASP agreed within 0.05 eV on a centre and 1 point on a share nine times in ten, but another choice of orbitals often changes a share by 10 to 60% of itself, and typically moves a centre by 0.1 eV, or by 0.3 for an early metal's d and 0.7 for a metal's p."}, "notes": ["Our DFT code projects the states on free atoms' orbitals, made orthogonal by Löwdin's method, and our own script averages over energy, so counts and shares are approximate.", "A shell's centre is the mean energy of the middle 80% of its filled states, over all its element's atoms, and its marks are the means around their 10% and 90% points. Its count includes its share of the bonds, so a formally empty shell has one too.", "Energies are from the Fermi level, and states are counted down to −12 eV, or −17 for Ga 4s and Ga 4p. A shell may have gaps between its marks, so its centre is a mean and needn't be a level. Weight in a distant band can pull a mark far out, and the centre too.", "Densities of states are of both spins, and are converged to about 5%, except beside narrow peaks and in dips. Those at the Fermi level are averaged over about 0.1 eV, so beside a steep edge they take in its tail.", "The rest of the states lies in shells that aren't named, such as most elements' outer s, or in no orbital, as between the atoms. Most metals' empty p shells aren't projected on, so their neighbours' counts and shares take in part of that weight.", "The remaining notes are on the crystal's structure and ground state.", "r²SCAN can give a metal moments that are too large, or that the real one lacks, and can choose the wrong order."], "caution": "The crystal's structure or ground state is in some doubt; see the notes after the results.", "structure": {"cell": {"a": 6.947, "b": 7.797, "c": 7.978}, "sites": [["Pd", "8f", 0.25, 0.25, 0.25], ["Pd", "8g", 0.2048, 0, 0], ["Ni", "8h", 0, 0.2831, 0], ["Ga", "8i", 0, 0, 0.2727]], "relaxed_in": "r²SCAN", "starting_structure": "a calculated one from the Alexandria database"}, "values": {"filled_shells": {"Pd 4d": {"electrons_per_atom": 9.3, "centre_eV": -3.24, "lower_mark_eV": -5.1, "upper_mark_eV": -1.2}, "Ni 3d": {"electrons_per_atom": 8.8, "centre_eV": -1.49, "lower_mark_eV": -3.6, "upper_mark_eV": -0.5}, "Ga 4s": {"electrons_per_atom": 1.2, "centre_eV": -7.09, "lower_mark_eV": -9.0, "upper_mark_eV": -1.3}, "Ga 4p": {"electrons_per_atom": 2.2, "centre_eV": -4.03, "lower_mark_eV": -6.5, "upper_mark_eV": -1.2}}, "states_at_the_fermi_level_per_eV_per_atom": 0.54, "mean_states_per_eV_per_atom_in_ranges_from_the_fermi_level": {"−1.5 to 0 eV": 1.47, "−0.3 to 0 eV": 0.71, "0 to 0.3 eV": 0.55, "0 to 1.5 eV": 0.37}, "shares_at_the_fermi_level_percent": {"Ni 3d": 51, "Pd 4d": 25, "Ga 4p": 7, "Ga 4s": 5, "the rest": 12}, "states_at_the_fermi_level_per_eV_per_atom_of_its_element": {"Pd 4d": 0.27, "Ni 3d": 1.1, "Ga 4s": 0.1, "Ga 4p": 0.15}}, "ground_state": {"method": "r²SCAN", "program": "our DFT code", "energy_above_hull_meV_per_atom": 94, "magnetic_order": "antiferromagnetic", "kind_of_order_is_decided_in_this_method": false}, "notes_on_the_results": {"notes": ["Within 1.5 eV of the Fermi level the density of states, per eV and atom and averaged over about 0.1 eV, is highest (2.12) at −1.20 eV. It stays above half of that from −1.63 to −0.38 eV, which reaches beyond those 1.5 eV. Within 1.5 eV of the Fermi level it is lowest (0.18) at +0.65 eV.", "The remaining notes are on the crystal's structure and ground state.", "The magnetic order is undecided, since the lowest states are too close to rank with confidence."]}, "run_times": {"this_property": ["Our DFT code, r²SCAN single point with density of states (16 atoms, 245 k-points, 1,521-point k-mesh for the density of states, spin-polarised): 83 s on 16 vCPUs (Intel Xeon)."]}}